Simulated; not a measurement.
{"formula": "CaMgPt2P2", "space_group": "Pmc2_1", "property": "plasma frequency and Fermi velocity", "method": {"name": "r²SCAN", "program": "The DFT code and BoltzTraP2 26.3.1", "known_error": "In our tests on 28 metals, its plasma frequencies missed the measured ones by 13% in the median and were mostly too high, most of all in the magnets Fe and FeSn, at 1.7 and 2.6 times the measured."}, "notes": ["BoltzTraP2 interpolated the bands from 177 irreducible k-points. The sums over the Fermi surface are at 300 K, without spin–orbit coupling. The plasma frequency is Drude's, unscreened. All electrons are taken to have one mean free path λ, which isn't calculated. Correlations that make electrons heavier are left out."], "structure": {"cell": {"a": 4.146, "b": 8.279, "c": 6.394}, "sites": [["Ca", "2a", 0, 0.1363, 0], ["Mg", "2a", 0, 0.413, 0.4386], ["Pt", "2b", 0.5, 0.1779, 0.3662], ["Pt", "2b", 0.5, 0.3428, 0.7443], ["P", "2b", 0.5, 0.0672, 0.6941], ["P", "2b", 0.5, 0.3911, 0.1158]], "relaxed_in": "r²SCAN", "starting_structure": "a calculated one, made by putting other elements into a structure from the Materials Project or the Crystallography Open Database and relaxing it with the learned potential PET-OMat"}, "values": {"plasma_frequency_eV": 1.88, "rms_fermi_velocity_1e5_m_per_s": 3.92, "resistivity_times_mean_free_path_1e-16_ohm_m2": 59.1, "lowest_plasma_frequency_eV": 1.4, "highest_plasma_frequency_eV": 2.55, "resistivity_times_mean_free_path_along_best_axis_1e-16_ohm_m2": 33.4, "resistivity_times_mean_free_path_along_worst_axis_1e-16_ohm_m2": 108}, "ground_state": {"method": "r²SCAN", "program": "dft", "energy_above_hull_meV_per_atom": 2, "magnetic_order": "none"}, "notes_on_the_results": {"notes": ["The plasma frequency is 2.55 eV along a, 1.49 along b and 1.40 along c, with a root mean square of 1.88. On their own k-mesh, these sums have 0.16 states per eV and atom at the Fermi level.", "The resistivity times λ is 33.4 × 10⁻¹⁶ Ω m² along a, 86.4 along c and 108 along b, with a harmonic mean of 59.1."]}, "run_times": {"this_property": ["r²SCAN single point with band energies, 3 runs (12 atoms, 200 k-points): from 13 s (bands at 69 k-points) to 23 s (bands at 320 k-points) on 16 vCPUs (AMD EPYC), summing to 57 s.", "BoltzTraP2, band interpolation and Boltzmann transport, 2 runs (12 atoms, 4 bands): 2 s (69 irreducible k-points) and 2 s (177 irreducible k-points) on 4 vCPUs (AMD EPYC).", "Together these used 15 vCPU-minutes."]}}